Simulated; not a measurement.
{"formula": "Tl4PoSe4", "space_group": "C2/m", "property": "spin–orbit splittings at the band edges", "method": {"name": "r²SCAN with spin–orbit coupling", "program": "dft", "known_error": "In our tests on 11 semiconductors with no atom heavier than tellurium, r²SCAN's split-off energies were typically 5% under the measured ones (in Carrier and Wei, arXiv:cond-mat/0403409), while its gaps are usually too narrow, and its spin splittings have had only one test against measurement (Sakano et al., arXiv:1205.3005)."}, "notes": ["The bands, and so the gap, were made self-consistent with spin–orbit coupling, with no atom moved.", "The remaining notes are on the crystal's structure and ground state.", "Nearly all the compounds of Po from which the hull is built are copies of like elements' compounds, so a missing competing phase is likelier than usual.", "Without spin–orbit coupling, the gap in r²SCAN+rVV10 of a compound of Pb, Bi or Po can be far wider than the real one, as it is in PbTe and Bi₂Te₃.", "With spin–orbit coupling a gap in r²SCAN+rVV10 is usually too narrow, so it needn't be nearer the real one than the gap without."], "structure": {"cell": {"a": 13.815, "b": 4.216, "c": 10.718, "beta": 121.21}, "sites": [["Tl", "4i", 0.178, 0, 0.7488], ["Tl", "4i", 0.4212, 0, 0.6022], ["Po", "2a", 0, 0, 0], ["Se", "4i", 0.1788, 0, 0.2989], ["Se", "4i", 0.3845, 0, 0.0571]], "relaxed_in": "r²SCAN+rVV10", "starting_structure": "a guess, made by putting other elements into another crystal's structure, with its cell estimated from like compounds, by learned potentials and a fit to DFT's volumes"}, "values": {"r²SCAN_gap_without_the_coupling_eV": 0.22, "r²SCAN_gap_with_the_coupling_eV": 0.0}, "ground_state": {"method": "r²SCAN+rVV10", "program": "dft", "energy_above_hull_meV_per_atom": 0, "magnetic_order": "none"}, "notes_on_the_results": {"notes": ["With the coupling any gap is under 0.05 eV in this functional, so there are no band edges to tell of.", "The remaining notes are on the crystal's structure and ground state.", "Spin–orbit coupling takes the ground state's density of states at the Fermi level from 0.00 to 0.04 per eV per atom."]}, "run_times": {"this_property": ["r²SCAN single point, 2 runs (9 atoms): 15 s (36 k-points) and 41 s (144 k-points) on 4 vCPUs (Intel Xeon).", "r²SCAN single point with band energies (9 atoms, 108 k-points, bands at 159 k-points): 32 s on 16 vCPUs (Intel Xeon).", "r²SCAN single point with band energies, 2 runs (9 atoms, 108 k-points): 48 s (bands at 36 k-points) and 50 s (bands at 30 k-points) on 4 vCPUs (Intel Xeon).", "r²SCAN+SOC single point with band energies (9 atoms, 81 k-points, with a search for the band edges over many further k-points): 6.4 min on 16 vCPUs (Intel Xeon).", "Together these used 2.0 vCPU-hours."]}}